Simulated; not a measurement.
{"formula": "Ba2Pd5In4", "space_group": "Fmmm", "property": "surface energy and work function", "of": {"face": "(1 1 1)", "termination": "half a plane of Pd, with Ba at 0.67 Å beneath it as cut"}, "method": {"name": "r²SCAN on a slab", "program": "dft", "known_error": "In our r²SCAN tests, work functions were 0.2 eV too low on average and up to 0.7 (37 faces of 16 crystals), and five elements' mean surface energies within 21% of measurement; compounds' are untested."}, "notes": ["The surface stress is rough: in our test on one face of a metal, it went from 0.8 to 1.9 N/m with the mesh and the thickness.", "The cut leaves half of one plane on each side, and a face that ends in a whole plane can have very different values.", "The slab is bare and stoichiometric. A learned potential (PET-OMat) chose its cut and starting positions, from which r²SCAN relaxed it. A reconstruction may have been missed, and no other thickness was tried."], "structure": {"cell": {"a": 6.129, "b": 10.471, "c": 16.369}, "sites": [["Ba", "8i", 0, 0, 0.367], ["Pd", "4a", 0, 0, 0], ["Pd", "8e", 0.25, 0.25, 0], ["Pd", "8f", 0.25, 0.25, 0.25], ["In", "16m", 0, 0.1621, 0.1275]], "relaxed_in": "r²SCAN", "starting_structure": "a calculated one from the Alexandria database", "slab": {"atoms": 66, "thickness_A": 15.1, "surface_cell": {"a": 6.07, "b": 17.46, "gamma": 80.2}}}, "values": {"surface_energy_J_per_m2": 0.8, "work_function_eV": 2.87, "tensile_surface_stress_averaged_over_directions_N_per_m": 0.9, "outer_atoms_move_out_from_slab_middle_A": {"Pd": -0.37}}, "ground_state": {"method": "r²SCAN", "program": "dft", "energy_above_hull_meV_per_atom": 47, "magnetic_order": "none"}, "notes_on_the_results": {"notes": ["The cut breaks 15.3 Ba–Pd (3.59 to 3.76 Å), 11.5 Ba–In (3.50 to 3.54 Å), 7.7 Pd–In (2.69 to 2.75 Å), 5.7 Pd–Pd (3.03 to 3.06 Å) and 1.9 Ba–Ba (4.35 Å) bonds per nm², for the two new faces together.", "Another cut of this face gives 0.81 J/m², as the mean of its two sides."]}, "run_times": {"this_property": ["The learned potential PET-OMat, first guess at the structure, which DFT may not use (11 atoms): 11 s on 4 vCPUs (AMD EPYC).", "The learned potential PET-OMat, screening and relaxations of candidate slabs, 3 runs (at most 112 atoms): from 52 s (1 face) to 6.1 min (14 faces) on 16 vCPUs (AMD EPYC), summing to 8.3 min.", "r²SCAN relaxation in a fixed cell, 6 runs (cell with vacuum): from 26 s (22 atoms, 36 k-points, 5 steps) to 4.7 min (33 atoms, 30 k-points, 6 steps) on 16 vCPUs, summing to 13 min.", "r²SCAN single point, 12 runs: from 31 s (22 atoms, 81 k-points, cell with vacuum) to 6.2 min (66 atoms, 36 k-points, cell with vacuum) on 16 vCPUs, summing to 20 min.", "Together these used 11 vCPU-hours.", "These runs were for 6 cuts of its faces together."]}}